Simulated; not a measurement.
{"formula": "Mn2TiSn", "space_group": "Fm-3m", "property": "relaxed structure and formation energy", "method": {"name": "r²SCAN", "program": "dft", "known_error": "On magnetic metals in our tests, it missed measured formation enthalpies by 0.08 eV per atom and volumes by 2% on average. Its competing phases and elements may have used any of our builds. Put on one zero, their energies agreed within 0.13 meV per atom in nine of ten, but about one magnetic run in fifty ended in another state."}, "notes": ["A learned potential took the relaxation's first steps, and DFT finished it. No distortion of lower symmetry was looked for, except any that an order of spins or orbitals brings, so the crystal may be unstable against one.", "The values with spin–orbit coupling rest on a further run, with no atom moved and the spins started along c. All the others leave it out.", "The hull is built from a list of measured and predicted phases of these elements, in the same method. Most of those were relaxed by a learned potential and then loosely by DFT, which in a few left the potential's cell as it was.", "In our tests the cohesive energies of 22 transition metals missed by 0.4 eV per atom on average, and a compound carries its elements' errors in proportion.", "The states at the Fermi level are averaged over about 0.1 eV.", "Our list of phases has no other structure of this formula, so none was compared.", "r²SCAN puts grey tin, the reference for Sn, about 0.1 eV per atom too far below white tin, the metal (against the real difference in Mehl et al., arXiv:2010.07168). So a metal's formation energy can be about 0.1 eV too high for each Sn atom, as our fit to measured intermetallics also finds, with a wide scatter. That changes its energy above the hull only where elemental Sn is a competing phase.", "r²SCAN can give a metal moments that are too large, or that the real one lacks, and can choose the wrong order.", "r²SCAN's large moments on Mn made several metals' volumes over 5% too large in our tests."], "structure": {"cell": {"a": 6.38}, "sites": [["Mn", "8c", 0.25, 0.25, 0.25], ["Ti", "4a", 0, 0, 0], ["Sn", "4b", 0.5, 0.5, 0.5]], "relaxed_in": "r²SCAN", "before_relaxation": {"source": "a calculated one from the Alexandria database", "space_group": "Fm-3m", "cell": {"a": 6.131}, "sites": [["Mn", "8c", 0.25, 0.25, 0.25], ["Ti", "4a", 0, 0, 0], ["Sn", "4b", 0.5, 0.5, 0.5]]}}, "values": {"formation_energy_eV_per_atom": -0.228, "energy_above_hull_meV_per_atom": 0, "cohesive_energy_eV_per_atom": 3.83, "band_gap_eV": 0.0, "states_at_fermi_level_per_eV_per_atom": 0.64, "unenhanced_sommerfeld_coefficient_mJ_per_K2_per_mol_of_atoms": 1.5, "density_g_per_cm3": 7.07, "volume_Å3_per_atom": 16.23, "magnetic_order": "ferrimagnetic", "kind_of_order_is_decided_in_this_method": true, "net_moment_μB_per_formula_unit": 5.14, "formation_energy_with_spin_orbit_eV_per_atom": -0.227, "band_gap_with_spin_orbit_eV": 0.0, "states_at_fermi_level_with_spin_orbit_per_eV_per_atom": 0.61, "dimensions_of_bonding": 3, "is_polar": false, "nearest_neighbours_Å": {"Mn–Sn": 2.76, "Mn–Ti": 2.76}, "neighbours": {"Mn": "4 Ti at 2.76 Å, 4 Sn at 2.76 Å and 6 Mn at 3.19 Å", "Ti": "8 Mn at 2.76 Å and 6 Sn at 3.19 Å", "Sn": "8 Mn at 2.76 Å and 6 Ti at 3.19 Å"}, "lowest_mixture_of_other_formulas": [{"formula": "Ti6Sn5", "space_group": "P6_3/mmc", "share_of_atoms": 0.458, "formation_energy_eV_per_atom": -0.397, "structure_is_from": "the Materials Project"}, {"formula": "Mn", "share_of_atoms": 0.375}, {"formula": "Mn3Sn", "space_group": "Pm-3m", "share_of_atoms": 0.167, "formation_energy_eV_per_atom": -0.056, "structure_is_by_analogy": true}], "energy_above_that_mixture_meV_per_atom": -36}, "notes_on_the_results": {"notes": ["The formation energy is relative to antiferromagnetic δ-Mn (lower in r²SCAN than its usual form), ω-Ti (lower in r²SCAN than its usual form) and grey Sn.", "The Mn₃Sn in the mixture lies 17 meV per atom below a measured form, which is in space group P6_3/mmc (COD 1522909).", "The relaxed crystal is itself among the listed phases, one built by analogy with a form of Fe₂TiSn."]}, "run_times": {"relaxation_and_ground_state": ["The learned potential PET-OMat, first guess at the structure, which DFT may not use (4 atoms): 9 s on 4 vCPUs (Intel Xeon).", "r²SCAN single point (4 atoms, 6×6×6 k-mesh, spin-polarised): 7 s on 4 vCPUs (AMD EPYC).", "r²SCAN relaxation (4 atoms, 9×9×9 k-mesh, spin-polarised, 4 steps): 11 s on 4 vCPUs (AMD EPYC).", "r²SCAN relaxation, 3 runs (spin-polarised): from 10 s (4 atoms, 15×15×15 k-mesh, 5 steps) to 19 s (8 atoms, 256 k-points, 10 steps) on 16 vCPUs (AMD EPYC), summing to 39 s.", "r²SCAN single point, 9 runs (spin-polarised): from 5 s (4 atoms, 8×8×8 k-mesh, light settings) to 37 s (8 atoms, 648 k-points) on 4 vCPUs (AMD EPYC), summing to 1.8 min.", "r²SCAN single point with band energies (4 atoms, 15×15×15 k-mesh, bands at 132 k-points, spin-polarised): 18 s on 4 vCPUs (AMD EPYC).", "r²SCAN single point with density of states (4 atoms, 13×13×13 k-mesh, spin-polarised): 14 s on 4 vCPUs (AMD EPYC).", "r²SCAN+SOC single point with density of states (4 atoms, 13×13×13 k-mesh): 20 s on 16 vCPUs (AMD EPYC).", "Together these used 27 vCPU-minutes."]}}